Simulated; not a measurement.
{"step": "CH2CNCH2* → CH2N* + CH2C*", "face": "RhAl(110)", "about": "Part of a network of reactions for the thermal atomic layer deposition of RhAl on itself. The slab was cut from the crystal at rev-vdW-DF2's lattice (a = 2.990 Å), and is 6.4 Å thick, with its lowest 50% of atoms held and Al and Rh outermost. In rev-vdW-DF2 it had the lowest surface energy of 8 endings of 5 low-index faces that aren't polar, each in its smallest cell, at chemical potentials midway between those of the film's equilibria with its two neighbouring solids. In rev-vdW-DF2's tests of this slab with Cl, CO and an adatom, a finer k-mesh than the energies' moved an energy of adsorption by up to 0.04 eV (2.3%), a wider cell (where the site was the same) by 0.009 eV (0.5%), and more held layers by 0.06 eV (3.7%), where the percentages are of those energies' mean size.", "method": "Plane-wave PAW DFT in our DFT code. rev-vdW-DF2 made the structures and vibrations, from starts that learned potentials proposed, and r²SCAN+rVV10, optB88-vdW and RPBE are single points on those structures. optB88-vdW is close kin to rev-vdW-DF2, so their agreement shows little, and RPBE has no dispersion, so it binds large fragments too weakly. A star marks what is adsorbed. Each fragment is alone in its cell on a clean face, where a film that grows is crowded and rough. Energies are electronic, with no zero-point energy unless they say so. The slab is Al32Rh32, with its lowest 32 atoms held, in a cell of 1.01 nm² by 22.5 Å, with a dipole correction. Its k-mesh is 2×2 shifted for structures and 3×3 for energies, which are extrapolated from a Gaussian smearing of 0.2 eV. Each energy had a search for lower electronic states. rev-vdW-DF2's also tested for a magnet, and the other methods have spin only where it found one. Wavenumbers are with the slab held still, so by the reduced mass the stretch of a bond to one of its atoms is too low, by up to about half where that atom is much the lighter. Reactants and products are each at their lowest found, and apart, from runs that aren't among those timed here. Atoms count as bonded within 1.22 times the sum of their covalent radii plus 0.1 Å, and hollows of different stacking aren't told apart.", "search": "The learned potential PET-MAD began 18 scans and 40 guesses with the bonds half made, and refined the lowest, which it also tried at 24 other places. Another learned potential climbed from 32 copies of the lowest tops. DFT tried 2 of the lowest paths, and a lower one may exist. Moves between sites and conformers are taken to be faster than the step. One calculator jumped between all these structures, which is the likely cause of any warning on its trajectory's energy.", "known_errors": ["Against 15 barriers of small molecules on Ru, Rh, Ir and NiAl, derived from measurements (three are those of functionals that match molecular beams, one of them RPBE), the mean absolute error was 0.41 eV (46% of the mean size) in rev-vdW-DF2, 0.50 (55%) in r²SCAN+rVV10, 0.35 (39%) in optB88-vdW and 0.16 (18%) in RPBE. On average rev-vdW-DF2 put the 7 from the gas 0.56 eV (77%) too low, the 5 splittings on the surface 0.29 eV (31%) too low and the 3 recombinations 0.28 eV (22%) too high. In rev-vdW-DF2, 29 differences between them of over 0.2 eV (0.87 on average) were 58% off, and 86% had the right sign. So rev-vdW-DF2 missed our pass mark (0.2 eV and 25%, with differences under 50% off and 85% right in sign). RPBE met it. Trends between faces are barely tested. No measured case had a halogen, a precursor or a large ligand, or was on Mo or a silicide.", "A random 162 steps were searched again on PET-MAD alone, about three times as hard and from another seed. In rev-vdW-DF2 its top was over 0.1 eV lower (about 14% of a typical barrier) in 24, and that much higher in 11. Only 10 of the lower ones were converged saddles that lead to the products, and those were at most 0.5 eV lower.", "As a test of the program alone, VASP made r²SCAN+rVV10 single points on the same structures for 1099 steps of smaller fragments without spin. Its barriers differed from our DFT code's by a mean 0.004 eV (0.6% of their mean size), and by at most 0.03."], "outcome": "The top is a saddle that was converged on DFT's forces, with a negative curvature along its mode. DFT relaxations from its two sides gave the structures before and after it. Those could stop at 0.05 eV/Å, so either may be a shelf and no true minimum.", "top_above_the_reactants_eV": {"rev-vdW-DF2": 1.09, "r²SCAN+rVV10": 1.13, "optB88-vdW": 1.08, "RPBE": 1.08, "range": "0.05 eV, 5% of their mean size (0.05 eV without RPBE)"}, "reaction_energy_eV": {"rev-vdW-DF2": 0.02, "r²SCAN+rVV10": 0.05, "optB88-vdW": 0.01, "RPBE": 0.01, "range": "0.04 eV, of values near zero (0.04 eV without RPBE)", "signs": "too near zero to tell"}, "rates": {"about": "By transition-state theory, at kT/h over the highest in free energy of the top and the two sides, with no tunnelling, diffusion or count of equivalent paths. Where two fragments meet, a constant is per site, and is to be multiplied by both coverages. The adsorbate's atoms vibrate harmonically on a rigid slab, with imaginary modes and those under 50 cm⁻¹ raised to that, which understates the entropy of what is loosely bound.", "°C": [200, 300, 400], "forward": {"rev-vdW-DF2_zero_point_change_to_the_top_eV": -0.09, "rev-vdW-DF2_prefactor_over_the_top_at_300_°C_per_s": "1.9e+13", "log10_rate_constant_per_s": {"rev-vdW-DF2": [2.6, 4.5, 5.9], "r²SCAN+rVV10": [2.1, 4.1, 5.6], "optB88-vdW": [2.7, 4.6, 6.0], "RPBE": [2.6, 4.6, 5.9], "range": [0.6, 0.5, 0.4], "range_without_RPBE": [0.6, 0.5, 0.4]}}, "backward": {"rev-vdW-DF2_zero_point_change_to_the_top_eV": -0.03, "rev-vdW-DF2_prefactor_over_the_top_at_300_°C_per_s": "8.6e+12", "log10_rate_constant_per_s": {"rev-vdW-DF2": [1.8, 3.8, 5.2], "r²SCAN+rVV10": [1.7, 3.7, 5.1], "optB88-vdW": [1.9, 3.9, 5.2], "RPBE": [1.8, 3.8, 5.2], "range": [0.2, 0.2, 0.1], "range_without_RPBE": [0.2, 0.2, 0.1]}}}, "in_rev-vdW-DF2": {"apart": {"CH2CNCH2*": "C to 1 Rh (×2); C to 1 Al and 1 Rh; N to 1 Al and 1 Rh", "CH2N*": "C to 1 Rh; N to 1 Al and 2 Rh", "CH2C*": "C to 1 Al and 2 Rh; C to 1 Rh"}, "along_the_path": {"before": {"eV_against_the_top_on_the_structures_mesh": -1.08, "parting_C4–N5_Å": 1.47, "bonded": "C to 1 Rh (×2); C to 1 Al and 1 Rh; N to 1 Al and 1 Rh"}, "top": {"eV_against_the_top_on_the_structures_mesh": 0.0, "parting_C4–N5_Å": 2.12, "bonded": "C to 1 Rh (×2); C to 1 Al and 1 Rh; N to 2 Al and 1 Rh"}, "after": {"eV_against_the_top_on_the_structures_mesh": -0.9, "parting_C4–N5_Å": 2.9, "bonded": "C to 1 Rh (×2); C to 1 Al and 2 Rh; N to 2 Al and 1 Rh"}}, "at_the_top": {"bonds_to_the_slab_Å": {"C1–Rh(s)": [2.29], "C4–Al(s)": [1.93], "C4–Rh(s)": [2.09], "N5–Al(s)": [1.91, 2.37], "N5–Rh(s)": [2.14], "C6–Rh(s)": [2.23]}, "own_bonds_Å": {"C1–H2": 1.09, "C1–H3": 1.09, "C1–C4": 1.38, "N5–C6": 1.35, "C6–H7": 1.1, "C6–H8": 1.1}, "bader_charge_e": -1.46, "bader_charges_e": {"C1": -0.08, "H2": 0.07, "H3": 0.06, "C4": -0.66, "N5": -1.34, "C6": 0.39, "H7": 0.06, "H8": 0.05}, "work_function_eV": {"clean": 5.05, "with_it": 4.39}, "d_band_centre_of_the_bonded_atoms_when_clean_eV": -1.61, "largest_move_of_a_slab_atom_Å": 0.17, "wavenumbers_cm-1": "297i 139 186 215 239 295 388 396 421 475 632 661 861 894 925 1093 1254 1309 1433 1440 2965 3010 3053 3083", "structure_Å": "C1 0.00 0.00 2.15; H2 -0.30 -0.91 2.68; H3 -0.34 0.93 2.61; C4 1.10 0.00 1.33; N5 1.71 -2.03 1.28; C6 2.69 -2.56 2.04; H7 3.38 -1.88 2.56; H8 2.54 -3.55 2.49; Rh(s) -0.41 -0.09 -0.10; Al(s) 2.42 -0.21 -0.07; Al(s) 0.43 -2.65 0.00; Rh(s) 3.18 -2.72 -0.12"}}, "run_times": ["a search for a fragment's poses with the learned potential PET-MAD (72 atoms): 444 s on 16 vCPUs (Intel Xeon).", "a search for a step's saddles with the learned potential PET-MAD (72 atoms): 598 s on 16 vCPUs (AMD EPYC).", "rev-vdW-DF2 search for a saddle and its ends in our DFT code, with the learned potential PET-MAD choosing the steps (72 atoms): 281 s on 16 vCPUs (AMD EPYC).", "rev-vdW-DF2 relaxation of a slab in our DFT code (64 atoms): 21 s on 16 vCPUs (AMD EPYC).", "rev-vdW-DF2 single point on a slab in our DFT code, with a search for lower electronic states, 3 runs (64 to 72 atoms): 12 to 241 s each on 16 vCPUs (AMD EPYC, Intel Xeon).", "r²SCAN+rVV10 single point on a slab in our DFT code, with a search for lower electronic states, 2 runs (64 to 72 atoms): 55 to 260 s each on 16 vCPUs (AMD EPYC, Intel Xeon).", "optB88-vdW single point on a slab in our DFT code, with a search for lower electronic states, 2 runs (64 to 72 atoms): 19 to 47 s each on 16 vCPUs (AMD EPYC, Intel Xeon).", "RPBE single point on a slab in our DFT code, with a search for lower electronic states, 2 runs (64 to 72 atoms): 16 to 136 s each on 16 vCPUs (AMD EPYC, Intel Xeon).", "searches for saddles and their ends with a learned potential, and not DFT (72 atoms): 6 s on one shared H100.", "rev-vdW-DF2 force constants of an adsorbate by finite differences in our DFT code, 2 runs (72 atoms): 529 to 596 s each on 16 vCPUs (Intel Xeon)."]}